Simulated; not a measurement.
{"formula": "Rb3Ac2PuSe6", "space_group": "C2/m", "property": "Bader charges", "method": {"name": "r²SCAN+rVV10, with Bader's analysis of the density", "program": "our DFT code", "known_error": "In our tests on over 100 crystals, our DFT code's and VASP's mean charges of an element differed by 0.01 e in the median, and by about 0.3 e at most, in perchlorates, where our DFT code's match a calculation with all the electrons."}, "notes": ["A Bader charge is not an oxidation state: in a salt it's usually smaller, and in an alloy it also counts how the atoms share the space.", "Our own script averages the atoms' charges, and gives any maximum of the density on a bond between two like atoms of a non-metal or metalloid to those atoms.", "The values leave out spin–orbit coupling.", "The remaining notes are on the crystal's structure and ground state.", "A partly filled 5f shell has several states in r²SCAN, and a calculation can end in one that is up to 0.1 eV per atom above the lowest, with another gap and another ranking of the magnetic orders.", "r²SCAN puts the filled 5f levels of plutonium too high and the empty ones too low, so the real gap may be much wider than r²SCAN's.", "With spin–orbit coupling a gap in r²SCAN+rVV10 is usually too narrow, so it needn't be nearer the real one than the gap without.", "r²SCAN+rVV10 can choose the wrong magnetic order, or give one to a crystal that really has none."], "caution": "The crystal's structure or ground state is in some doubt; see the notes after the results.", "values": {"mean_charges_e": {"Rb": 0.79, "Ac": 2.0, "Pu": 1.77, "Se": -1.36}, "mean_basin_volumes_Å3": {"Rb": 29.4, "Ac": 26.1, "Pu": 22.4, "Se": 41.9}}, "structure": {"cell": {"a": 7.8, "b": 13.466, "c": 8.313, "beta": 108.23}, "sites": [["Rb", "2a", 0, 0, 0], ["Rb", "4g", 0, 0.3315, 0], ["Ac", "4h", 0, 0.1664, 0.5], ["Pu", "2d", 0, 0.5, 0.5], ["Se", "4i", 0.2492, 0, 0.7073], ["Se", "8j", 0.2289, 0.3402, 0.7067]], "relaxed_in": "r²SCAN+rVV10", "starting_structure": "a calculated one from the Alexandria database"}, "ground_state": {"method": "r²SCAN+rVV10", "program": "our DFT code", "energy_above_hull_meV_per_atom": 7, "magnetic_order": "ferromagnetic", "kind_of_order_is_decided_in_this_method": false}, "notes_on_the_results": {"notes": ["The remaining notes are on the crystal's structure and ground state.", "The ground state's moments on plutonium are the spins alone, without the orbital moments that spin–orbit coupling brings. The real moments on plutonium, and their order, may be quite different, or they may vanish.", "The magnetic order is undecided, since the lowest states are too close to rank with confidence."]}, "run_times": {"this_property": ["Our DFT code, r²SCAN+rVV10 single point with Bader charges (12 atoms, 192 k-points, spin-polarised): 3.7 min on 16 vCPUs (Intel Xeon)."]}}